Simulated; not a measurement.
{"film": "amorphous Zn₂SiO₄", "guest": "Mn", "charge": "0", "method": "Plane-wave PAW DFT in our DFT code, at Γ, in fixed periodic cells with one added atom of the guest. Many starts were proposed by a learned potential, and r²SCAN found every structure here, with a cutoff of 330 eV, coarse grids and a held total spin. Energies are single points at those structures, with a free spin and the program's search for lower electronic states, in r²SCAN, r²SCAN+rVV10 and PBEsol at 570 eV, and in HSE06 and DD-PBE0 at 510 eV. (The cutoffs are smooth, and the program's warnings quote their upper ends, 10% higher.) Another method may prefer another site, spin or path than r²SCAN's. DD-PBE0 is PBE0 with 1/ε∞ of exact exchange, here 0.32. A full shell with a wide gap was tested for a magnetic state only in r²SCAN. There is no spin–orbit coupling, and no thermal or zero-point term. A cell's highest filled and lowest empty Kohn–Sham levels are given where they lie at the guest, shifted for its images, which can put them outside the gap.", "cells": "The film is modelled by 5 periodic cells, with no surface, which were chosen from 8 for a low energy and a wide gap. They were quenched from the melt, with springs to keep hot anions from pairing: 5 by the learned potential NEP89, under 1 GPa, at a median of about 8 K/ps. The learned potential PET-MAD-S 1.6 then annealed each briefly and kept whichever of 320 or more local disturbances lowered it, and r²SCAN+rVV10 relaxed it to zero stress. This record uses 2 of them.", "check_against_measurements": "This film and charge haven't been checked. In the method's main check, which it missed, singly charged ions' barriers in SiO₂ and As₂Se₃ were about a quarter too low. Six looser comparisons were from 56% too low to 31% too high, and four disputed or doubtful measurements were missed by factors of 2 to 9.", "known_errors": "Cells' barriers scatter by a median 21% of their mean. A missed chain leaves a barrier too high, and a missed site too low. Searched twice as hard from another seed, 11 barriers under 2.8 eV moved by a mean of 7% (37% at worst). Higher ones are usually too high: 11 moved by a mean of 12% (39% at worst), mostly downwards. The RPA, at r²SCAN's structures, differed from 113 full shells' barriers by a mean of 4%, and VASP's r²SCAN from 14 barriers by 1%. In cells four times as large, 9 barriers at charge +1 moved by a mean of 1.4%, and 3 other saddles weren't found again. Real films have rarer and deeper traps, and other defects, than a few small cells do.", "film_alone": {"atoms_in_a_cell": {"O": 64, "Si": 16, "Zn": 32}, "density_g_per_cm3": 4.56, "r²SCAN_permittivity_at_Γ_as_a_median_of_three_cells": {"static": 9.92, "optical": 3.15}, "gap_at_Γ_eV": {"r²SCAN": 2.85, "r²SCAN+rVV10": 2.79, "PBEsol": 2.27, "HSE06": 4.15, "DD-PBE0": 5.62}}, "definitions": "A cell's barrier is the highest top on the lowest chain of hops found that takes the guest from its lowest site to a site at least 10 Å away, and counts from the lowest site. The search, in r²SCAN, pulled the guest from the low sites in many directions, ran elastic bands between some of them, converged the saddles that mattered, and relaxed to both sides of each. The other methods were run only at the first site and r²SCAN's one or two highest tops, so they can miss their own highest. It's that atom's own barrier, with no field and no other defect. The charge is the whole cell's, and the barrier has no correction for its images. The film's strain energy is that of its atoms as they stand, with the guest taken away, over the untouched film. Its lasting change compares the last site with the first, each emptied and relaxed. Two of the film's atoms count as bonded up to 0.33 Å over their covalent radii's sum, unless both are Si, Ge, B or P and they share two or more N, O or C neighbours. A bond is listed as broken or made only if their distance also changes by over 0.5 Å, and a metal's contacts with metals, Si or Ge aren't listed.", "this_charge's_mean_energy_over_the_stablest_at_mid-gap_eV": {"r²SCAN": 1.97, "HSE06": 2.68}, "mean_barrier_eV": {"r²SCAN": 2.02, "r²SCAN+rVV10": 1.99, "PBEsol": 1.89, "HSE06": 2.15, "DD-PBE0": 2.23}, "methods_spread_percent_of_r²SCAN's": 17, "methods_agree_on_the_cells'_order": true, "rates": {"about": "log₁₀ of the rate a second of such a move, from each method's mean barrier, with an assumed prefactor of 10¹³ a second, no field, and the film and the charge unchanged. An error of 0.2 eV is 1.5 powers of ten at 400 °C.", "100 °C": {"r²SCAN": -14.3, "r²SCAN+rVV10": -13.9, "PBEsol": -12.5, "HSE06": -16.0, "DD-PBE0": -17.1, "r²SCAN's_slowest_and_fastest_cells": [-14.9, -13.7]}, "400 °C": {"r²SCAN": -2.1, "r²SCAN+rVV10": -1.9, "PBEsol": -1.2, "HSE06": -3.1, "DD-PBE0": -3.7, "r²SCAN's_slowest_and_fastest_cells": [-2.5, -1.8]}}, "by_cell": {"cell 1": {"search": "6 paths that a learned potential proposed, 333 pulls and 17 bands met 164 sites and 44 converged saddles, in 13,689 force calls, of which the last 4,152 gained little or nothing.", "barrier_eV": {"r²SCAN": 2.07, "r²SCAN+rVV10": 2.05, "PBEsol": 1.89, "HSE06": 2.17, "DD-PBE0": 2.22}, "r²SCAN": {"lowest_site": {"film's_bonds_changed": {"broken": {"Zn–O": 11}, "made": {"Zn–O": 7}}, "neighbours_Å": "O 1.96, O 2.13, O 2.16, O 2.22, O 2.38, O 2.45", "guest's_Bader_charge_e": 1.55, "cell's_moment_μB": 5.0, "guest's_Hirshfeld_moment_μB": 4.55, "highest_filled_level": {"over_the_film's_valence_edge_eV": 1.49, "share_on_the_guest": 0.64}, "film's_strain_energy_eV": 6.37, "atoms_within_3.6_Å_of_the_guest_xyz": "O -0.53 0.24 -1.87; O -1.93 -0.53 0.72; O 0.30 0.34 2.12; O 0.90 -1.99 -0.43; O -0.83 2.15 0.60; O 1.91 1.53 0.08; Zn -1.81 1.00 1.91; Zn 0.96 2.28 1.73; Zn 2.30 -2.04 1.04; Zn 1.05 -2.03 -2.34; Si -3.14 -0.90 -0.27; Si -0.86 -0.20 -3.36; Si 0.11 -3.47 -0.32; Si 3.39 0.91 0.25; Si -1.15 3.31 -0.48; Si -0.05 -0.39 3.52; O 3.45 -0.67 0.52"}, "highest_top": {"distance_from_the_lowest_site_Å": 10.3, "film's_bonds_changed_since_then": {"broken": {"Zn–O": 14}, "made": {"Zn–O": 13}}, "neighbours_Å": "O 1.95, O 2.12, O 2.12, O 2.14, Zn 2.64", "guest's_Bader_charge_e": 1.5, "cell's_moment_μB": 5.0, "guest's_Hirshfeld_moment_μB": 4.51, "film's_strain_energy_eV": 6.89, "atoms_within_3.6_Å_of_the_guest_xyz": "O -1.78 -0.01 -0.81; O 1.03 -1.18 -1.43; O -0.29 -0.08 2.10; O 1.51 1.45 0.43; Zn 2.57 0.07 -0.62; Zn -0.67 1.93 1.86; O 0.89 1.15 -2.43; O 2.47 -1.09 0.97; Si 0.73 -0.41 -2.87; Si -2.78 1.22 -0.56; Zn 1.56 -0.59 2.59; O -1.54 -2.66 -0.37; O -2.30 2.04 0.77; Zn -1.97 -1.60 -2.04; O -0.49 3.05 -1.13; Si -1.64 -0.18 3.14; Zn -2.29 -2.35 1.42"}, "hops": [{"top_eV": 1.02, "top_is": "the highest point of a pull or a band, as no saddle converged", "neighbours_at_the_top_Å": "O 2.00, O 2.11, O 2.18, O 2.22, O 2.26", "next_site_eV": 0.35, "neighbours_there_Å": "O 2.01, O 2.14, O 2.21, O 2.25, O 2.26, O 2.57", "guest_moves_Å": 1.5, "film's_largest_move_Å": 1.6, "lesser_sites_passed": 1}, {"top_eV": 1.14, "neighbours_at_the_top_Å": "O 1.93, O 1.95, O 2.29, Zn 2.55, O 2.63, Zn 2.78", "next_site_eV": 0.39, "neighbours_there_Å": "O 1.98, O 2.02, O 2.16, O 2.24, Zn 2.54", "guest_moves_Å": 3.1, "film's_largest_move_Å": 2.4, "lesser_sites_passed": 1}, {"top_eV": 1.34, "neighbours_at_the_top_Å": "O 2.02, O 2.04, O 2.05, O 2.14, O 2.20", "next_site_eV": 0.25, "neighbours_there_Å": "O 1.98, O 2.01, O 2.17, O 2.17, O 2.18", "guest_moves_Å": 2.8, "film's_largest_move_Å": 2.8, "lesser_sites_passed": 6}, {"top_eV": 1.87, "neighbours_at_the_top_Å": "O 1.91, O 1.98, O 2.00, O 2.39, Zn 2.50", "next_site_eV": 0.66, "neighbours_there_Å": "O 2.01, O 2.02, O 2.06, O 2.10, O 2.38", "guest_moves_Å": 3.5, "film's_largest_move_Å": 2.7}, {"top_eV": 2.05, "neighbours_at_the_top_Å": "O 2.00, O 2.01, O 2.18, O 2.19, O 2.52, Zn 2.94", "next_site_eV": 1.45, "neighbours_there_Å": "O 1.97, O 2.05, O 2.05, O 2.23, O 2.53, Zn 2.77", "guest_moves_Å": 3.2, "film's_largest_move_Å": 1.5}, {"top_eV": 2.07, "neighbours_at_the_top_Å": "O 1.95, O 2.12, O 2.12, O 2.14, Zn 2.64", "next_site_eV": 0.77, "neighbours_there_Å": "O 2.01, O 2.03, O 2.08, O 2.11", "guest_moves_Å": 2.3, "film's_largest_move_Å": 1.7, "lesser_sites_passed": 1}], "film's_bonds_changed_at_the_end": {"broken": {"Zn–O": 14}, "made": {"Zn–O": 11}}, "lasting_change_in_the_film_eV": -2.03}}, "cell 2": {"search": "6 paths that a learned potential proposed, 701 pulls and 21 bands met 292 sites and 69 converged saddles, in 28,250 force calls, of which the last 5,911 gained little or nothing.", "barrier_eV": {"r²SCAN": 1.98, "r²SCAN+rVV10": 1.93, "PBEsol": 1.89, "HSE06": 2.12, "DD-PBE0": 2.23}, "r²SCAN": {"lowest_site": {"film's_bonds_changed": {"broken": {"Zn–O": 46}, "made": {"Zn–O": 35}}, "neighbours_Å": "O 2.06, O 2.08, O 2.12, O 2.17, O 2.21", "guest's_Bader_charge_e": 1.55, "cell's_moment_μB": 5.0, "guest's_Hirshfeld_moment_μB": 4.55, "highest_filled_level": {"over_the_film's_valence_edge_eV": 1.38, "share_on_the_guest": 0.68}, "film's_strain_energy_eV": 6.63, "atoms_within_3.6_Å_of_the_guest_xyz": "O 0.40 0.98 1.76; O -2.04 0.04 0.42; O 0.24 1.46 -1.52; O -0.56 -1.96 -0.75; O 1.97 -0.37 -0.93; Zn -1.91 -1.35 1.82; Zn 2.09 1.70 -1.24; O 0.01 -1.88 2.30; Zn 1.19 -1.23 -2.73; Si -0.83 2.61 -1.94; Zn -1.30 1.71 2.62; Si -3.38 0.01 -0.52; Si 0.30 -3.32 -0.92; Si 1.39 0.87 3.06; Zn -1.86 -1.95 -2.21; O -1.39 3.27 -0.57"}, "highest_top": {"distance_from_the_lowest_site_Å": 8.8, "film's_bonds_changed_since_then": {"broken": {"Zn–O": 15}, "made": {"Zn–O": 20}}, "neighbours_Å": "O 1.97, O 2.10, O 2.19, O 2.30, O 2.48", "guest's_Bader_charge_e": 1.5, "cell's_moment_μB": 5.0, "guest's_Hirshfeld_moment_μB": 4.53, "highest_filled_level": {"over_the_film's_valence_edge_eV": 0.81, "share_on_the_guest": 0.58}, "film's_strain_energy_eV": 7.04, "atoms_within_3.6_Å_of_the_guest_xyz": "O 0.20 -0.40 -1.92; O 0.28 0.11 2.08; O -1.58 1.39 0.61; O 2.22 0.31 -0.49; O -1.74 -1.55 0.86; Si 1.82 -0.50 -1.85; Si -0.75 1.44 2.10; O 0.73 2.63 -0.37; Zn -2.17 1.53 -1.25; O 0.51 -2.96 0.72; Zn -1.45 -1.03 2.72; Si -1.10 -3.06 0.66; O 2.24 -2.07 -1.82; Zn 2.58 2.33 -0.73"}, "hops": [{"top_eV": 1.59, "neighbours_at_the_top_Å": "O 2.06, O 2.17, O 2.20, O 2.20, O 2.21, O 2.24, Zn 2.73", "next_site_eV": 0.12, "neighbours_there_Å": "O 2.01, O 2.04, O 2.14, O 2.15, O 2.23", "guest_moves_Å": 0.8, "film's_largest_move_Å": 1.6, "lesser_sites_passed": 4}, {"top_eV": 0.99, "top_is": "the highest point of a pull or a band, as no saddle converged", "neighbours_at_the_top_Å": "O 1.86, O 1.88, O 2.23, O 2.63", "next_site_eV": 0.09, "neighbours_there_Å": "O 1.99, O 2.00, O 2.05, O 2.42, O 2.48", "guest_moves_Å": 0.6, "film's_largest_move_Å": 0.9, "lesser_sites_passed": 1}, {"top_eV": 1.73, "neighbours_at_the_top_Å": "O 2.04, O 2.08, O 2.17, O 2.42", "next_site_eV": 1.16, "neighbours_there_Å": "O 2.02, O 2.04, O 2.18, O 2.34, O 2.43, O 2.55, Zn 2.69", "guest_moves_Å": 4.1, "film's_largest_move_Å": 1.5, "lesser_sites_passed": 3}, {"top_eV": 1.8, "neighbours_at_the_top_Å": "O 2.02, O 2.02, O 2.14, O 2.38, O 2.60", "next_site_eV": 0.66, "neighbours_there_Å": "O 2.10, O 2.16, O 2.21, O 2.24, O 2.28, O 2.37, Zn 2.81", "guest_moves_Å": 3.0, "film's_largest_move_Å": 0.7, "lesser_sites_passed": 1}, {"top_eV": 1.95, "neighbours_at_the_top_Å": "O 1.93, O 1.98, O 2.12, O 2.54, Zn 2.64", "next_site_eV": 0.74, "neighbours_there_Å": "O 1.97, O 2.17, O 2.18, O 2.21, O 2.47", "guest_moves_Å": 5.3, "film's_largest_move_Å": 1.8, "lesser_sites_passed": 5}, {"top_eV": 1.98, "neighbours_at_the_top_Å": "O 1.97, O 2.10, O 2.19, O 2.30, O 2.48", "next_site_eV": 0.7, "neighbours_there_Å": "O 2.06, O 2.09, O 2.10, O 2.16, O 2.20", "guest_moves_Å": 6.3, "film's_largest_move_Å": 0.6, "lesser_sites_passed": 6}], "film's_bonds_changed_at_the_end": {"broken": {"Zn–O": 13}, "made": {"Zn–O": 20}}, "lasting_change_in_the_film_eV": -0.18}}}, "doubts": ["Some of these results are doubtful; see the notes after them."], "notes_on_the_results": {"doubts": ["At the highest top in cell 1, in r²SCAN, r²SCAN+rVV10, PBEsol and HSE06, an electron lies in the film, away from the guest."]}, "run_times": ["further relaxations at one charge, in r²SCAN at the searches' cutoff, in our DFT code, 2 runs (113 atoms): 159 to 183 s each on one H100.", "a stretch of the search for hops, in r²SCAN at the searches' cutoff, in our DFT code, 6 runs (113 atoms): 634 to 2,282 s each on one H100.", "searches for saddles and their ends with a learned potential, and not DFT, 4 runs (113 atoms): 389 to 587 s each on one shared H100.", "saddles from proposed paths, in r²SCAN at the searches' cutoff, in our DFT code, 2 runs (113 atoms): 276 to 383 s each on one H100.", "bands that could complete a lower chain, in r²SCAN at the searches' cutoff, in our DFT code, 3 runs (113 atoms): 40 to 65 s each on one H100.", "single points in r²SCAN, with the search for lower states, in our DFT code, 8 runs (112 to 113 atoms): 153 to 882 s each on 8 vCPUs (AMD EPYC 9755).", "single points in r²SCAN, then r²SCAN+rVV10, then PBEsol, with the search for lower states, in our DFT code, 6 runs (113 atoms): 215 to 349 s each on 8 vCPUs (AMD EPYC 9755).", "single points in HSE06, then DD-PBE0, with the search for lower states, in our DFT code, 6 runs (113 atoms): 30 to 36 s each on one H100.", "relaxations of the film with the guest taken out, in r²SCAN at the searches' cutoff, in our DFT code, 2 runs (112 atoms): 587 to 702 s each on 4 vCPUs (AMD EPYC 9755)."]}